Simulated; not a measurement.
{"fragment": "CH3OH", "formula": "CH4O", "face": "Mo(111)", "about": "Part of a network of reactions for the thermal atomic layer deposition of Mo on itself. The slab was cut from the crystal at rev-vdW-DF2's lattice (a = 3.149 Å), and is 9.7 Å thick, with its lowest 50% of atoms held. In rev-vdW-DF2 its surface energy is 8% above that of the lowest face that was tried, (110). In rev-vdW-DF2's tests of this slab with Cl, CO and an adatom, a finer k-mesh than the energies' moved an energy of adsorption by up to 0.03 eV (1.5%), a wider cell (where the site was the same) by 0.010 eV (0.6%), and more held layers by 0.06 eV (3.7%), where the percentages are of those energies' mean size.", "method": "Plane-wave PAW DFT. rev-vdW-DF2 made the structures and vibrations, from starts that learned potentials proposed, and r²SCAN+rVV10, optB88-vdW and RPBE are single points on those structures. optB88-vdW is close kin to rev-vdW-DF2, so their agreement shows little, and RPBE has no dispersion, so it binds large fragments too weakly. A star marks what is adsorbed. Each fragment is alone in its cell on a clean face, where a film that grows is crowded and rough. Energies are electronic, with no zero-point energy unless they say so. The slab is Mo84, with its lowest 42 atoms held, in a cell of 1.20 nm² by 27.5 Å, with a dipole correction. Its k-mesh is 2×2 shifted for structures and 3×3 shifted for energies, which are extrapolated from a Gaussian smearing of 0.2 eV. Each energy had a search for lower electronic states. rev-vdW-DF2's also tested for a magnet, and the other methods have spin only where it found one. Free molecules and solids were relaxed in rev-vdW-DF2 too, in cells and meshes of their own, and each method has one cutoff for them and the slab. Atoms count as bonded within 1.22 times the sum of their covalent radii plus 0.1 Å, and hollows of different stacking aren't told apart. Wavenumbers are with the slab held still, so by the reduced mass the stretch of a bond to one of its atoms is too low, by up to about half where that atom is much the lighter.", "search": "The learned potential PET-MAD relaxed 40 starts, which were made by docking it at random sites. It then tried 16 changes to the lowest. Another learned potential relaxed 96 more starts. DFT relaxed 5 of the proposed structures.", "known_errors": ["Against 9 binding energies of H, O and small molecules on Ru, Rh and Ir, derived from measurements, the mean absolute error was 0.33 eV (29% of the mean size) in rev-vdW-DF2, 0.49 (43%) in r²SCAN+rVV10, 0.33 (29%) in optB88-vdW and 0.29 (25%) in RPBE. In rev-vdW-DF2, all of them were too strong. RPBE's error is mostly that of NH₃ and two alkanes, which it binds too weakly or not at all. In rev-vdW-DF2, 7 differences between them of over 0.2 eV (0.61 on average) were 25% off, and 100% had the right sign. So rev-vdW-DF2 missed our pass mark (0.2 eV and 25%, with differences under 50% off and 85% right in sign). Trends between faces are barely tested. No measured case had a halogen, a precursor or a large ligand, or was on Mo or a compound.", "A random 75 early fragments were searched again, about three times as hard and from another seed. In rev-vdW-DF2 that found a state over 0.1 eV lower (3% of a mean formation energy) in 6 of them, by at most 0.8 eV. The larger ones among them had had about 50 to 65 starts on PET-MAD, where later ones have 112."], "adsorption_energy_eV": {"reaction": "CH3OH(g) → CH3OH*", "rev-vdW-DF2": -0.91, "r²SCAN+rVV10": -1.03, "optB88-vdW": -0.93, "RPBE": -0.39, "range": "0.64 eV, 79% of their mean size (0.12 eV without RPBE)", "signs": "agree"}, "formation_energy_eV": {"reaction": "CH4(g) + H2O(g) → CH3OH* + H2(g)", "rev-vdW-DF2": 0.27, "r²SCAN+rVV10": 0.25, "optB88-vdW": 0.22, "RPBE": 0.9, "range": "0.68 eV, 166% of their mean size (0.05 eV without RPBE)", "signs": "agree"}, "desorption": {"about": "Whole, by detailed balance with an ideal gas, assuming that every collision sticks with no barrier, on 15 sites a nm². It may react sooner. The adsorbate's atoms vibrate harmonically on a rigid slab, with imaginary modes and those under 50 cm⁻¹ raised to that, which understates the entropy of what is loosely bound.", "°C": [200, 300, 400], "rev-vdW-DF2_zero_point_change_on_adsorbing_eV": 0.03, "free_energy_of_adsorption_at_10_Pa_eV": {"rev-vdW-DF2": [0.25, 0.48, 0.71], "r²SCAN+rVV10": [0.13, 0.36, 0.58], "optB88-vdW": [0.23, 0.46, 0.69], "RPBE": [0.77, 1.0, 1.23]}, "log10_rate_constant_per_s": {"rev-vdW-DF2": [6.9, 8.4, 9.4], "r²SCAN+rVV10": [5.5, 7.3, 8.5], "optB88-vdW": [6.6, 8.2, 9.2], "RPBE": [12.4, 12.9, 13.3], "range": [6.9, 5.6, 4.8], "range_without_RPBE": [1.4, 1.1, 0.9]}}, "in_rev-vdW-DF2": {"bonded": "O to 1 Mo", "bonds_to_the_slab_Å": {"O5–Mo(s)": [2.26]}, "own_bonds_Å": {"C1–H2": 1.1, "C1–H3": 1.1, "C1–H4": 1.1, "C1–O5": 1.45, "O5–H6": 0.99}, "bader_charge_e": -0.06, "bader_charges_e": {"C1": 0.44, "H2": 0.02, "H3": 0.03, "H4": 0.04, "O5": -1.12, "H6": 0.54}, "work_function_eV": {"clean": 4.27, "with_it": 3.82}, "d_band_centre_of_the_bonded_atoms_when_clean_eV": -0.09, "largest_move_of_a_slab_atom_Å": 0.07, "wavenumbers_cm-1": "53 69 95 144 149 267 516 952 1049 1127 1289 1409 1436 1441 2924 3007 3051 3308", "structure_Å": "C1 0.00 0.00 3.05; H2 -0.24 1.00 2.67; H3 -0.57 -0.22 3.96; H4 1.07 -0.07 3.25; O5 -0.30 -1.00 2.05; H6 -1.22 -0.90 1.71; Mo(s) 0.76 -1.16 0.06"}, "run_times": ["a search for a fragment's poses with the learned potential PET-MAD (90 atoms): 137 s on 16 vCPUs (AMD EPYC).", "relaxations with a learned potential, and not DFT (90 atoms): 22 s on one shared H100.", "rev-vdW-DF2 relaxation of a slab, 6 runs (84 to 90 atoms): 71 to 712 s each on 16 vCPUs (AMD EPYC, Intel Xeon).", "rev-vdW-DF2 single point on a slab, with a search for lower electronic states, 2 runs (84 atoms): 73 to 595 s each on 16 vCPUs (AMD EPYC, Intel Xeon).", "r²SCAN+rVV10 single point on a slab, with a search for lower electronic states, 2 runs (84 to 90 atoms): 220 to 383 s each on 16 vCPUs (AMD EPYC, Intel Xeon).", "optB88-vdW single point on a slab, with a search for lower electronic states, 2 runs (84 to 90 atoms): 70 to 177 s each on 16 vCPUs (AMD EPYC, Intel Xeon).", "RPBE single point on a slab, with a search for lower electronic states, 2 runs (84 to 90 atoms): 67 to 80 s each on 16 vCPUs (AMD EPYC).", "a run of the DFT code that needed more memory (90 atoms): 760 s on 16 vCPUs (Intel Xeon).", "rev-vdW-DF2 single point on a slab, with a search for lower electronic states (90 atoms): 567 s on 32 vCPUs (Intel Xeon).", "rev-vdW-DF2 force constants of an adsorbate by finite differences in the DFT code (90 atoms): 982 s on 16 vCPUs (AMD EPYC)."]}